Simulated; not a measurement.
{"formula": "ZnMn2F6", "space_group": "P4_2/mnm", "property": "surface energy and band edges", "of": {"face": "(0 0 1)", "termination": "half a plane of ZnF2, with MnF2 at 1.59 Å beneath it as cut"}, "method": {"name": "r²SCAN+U (U = 1.7 eV on Mn) on a slab, with HSE06 for the band edges that are marked so", "program": "dft", "known_error": "Magnets with a gap are untested, and on ten faces of other crystals ionisation energies were on average 0.8 eV too low in r²SCAN and 0.4 eV off in HSE06, and up to 1.7 and 1.1 too low. No slab in those tests had a U."}, "notes": ["The slab was started in the crystal's magnetic order, and no other was tried at the face.", "The band edges are the crystal's own, and leave out the face's states in the gap.", "The moments are sizes, for each element's outermost atoms, however deep those lie. Each is within a sphere whose radius is about 0.4 of its atom's shortest bond, so a change in that bond at the face changes the value by that alone.", "The cut leaves half of one plane on each side, and a face that ends in a whole plane can have very different values.", "The cut breaks 8.6 Mn–F (2.13 Å) and 8.6 Zn–F (2.05 Å) bonds per nm², for the two new faces together.", "With a U, the d or f electrons at a face may have several states, and no other was sought.", "The slab is bare and stoichiometric. A learned potential (PET-OMat) chose its cut and starting positions, from which r²SCAN+U relaxed it, with its middle held. A reconstruction may have been missed.", "The remaining notes are on the crystal's structure and ground state.", "In our tests on five chlorides and bromides, the gap in r²SCAN with a U was up to 1.5 eV too narrow. We have tested no fluoride, whose gap may be several eV too narrow.", "r²SCAN+U can choose the wrong magnetic order, or give one to a crystal that really has none."], "values": {"surface_energy_J_per_m2": 0.79, "ionisation_energy_eV": 5.89, "electron_affinity_eV": 2.53, "ionisation_energy_hse06_eV": 6.6, "electron_affinity_hse06_eV": 2.04, "gap_at_face_eV": 2.88, "filled_surface_states_above_valence_top_eV": 0.11, "empty_surface_states_below_conduction_bottom_eV": 0.38, "tensile_surface_stress_averaged_over_directions_N_per_m": 0.1, "outer_atoms_move_out_from_slab_middle_A": {"Zn": -0.31, "F": -0.05}, "moment_within_spheres_of_topmost_atoms_μB": {"Mn": 4.06}, "their_moment_within_spheres_in_the_crystal_μB": {"Mn": 4.26}}, "structure": {"cell": {"a": 4.827, "c": 9.751}, "sites": [["Zn", "2a", 0, 0, 0], ["Mn", "4e", 0, 0, 0.3337], ["F", "4f", 0.2968, 0.2968, 0], ["F", "8j", 0.3077, 0.3077, 0.3392]], "relaxed_in": "r²SCAN+U (U = 1.7 eV on Mn)", "starting_structure": "a calculated one from the Alexandria database", "slab": {"atoms": 108, "thickness_A": 29.3, "surface_cell": {"a": 4.83, "b": 9.65, "gamma": 90.0}}}, "ground_state": {"method": "r²SCAN+U", "program": "dft", "energy_above_hull_meV_per_atom": 3, "magnetic_order": "antiferromagnetic"}, "notes_on_the_results": {"notes": ["Another cut of this face gives 0.76 J/m², as the mean of its two sides."]}, "run_times": {"this_property": ["The learned potential PET-OMat, first guess at the structure, which DFT may not use (18 atoms): 9 s on 4 vCPUs (AMD EPYC).", "The learned potential PET-OMat, screening and relaxations of candidate slabs, 4 runs: from 37 s (at most 96 atoms, 1 face) to 4.8 min (at most 96 atoms, 12 faces) on 16 vCPUs, summing to 8.3 min.", "r²SCAN+U relaxation in a fixed cell, 8 runs (spin-polarised, cell with vacuum): from 31 s (36 atoms, 16 k-points, 4 steps) to 2.8 min (108 atoms, 8 k-points, 4 steps) on 16 vCPUs (Intel Xeon), summing to 11 min.", "r²SCAN+U single point, 13 runs (spin-polarised): from 25 s (54 atoms, 6 k-points, cell with vacuum) to 5.2 min (108 atoms, 15 k-points, cell with vacuum) on 16 vCPUs, summing to 17 min.", "r²SCAN+U single point, 4 runs (spin-polarised): from 17 s (18 atoms, 75 k-points) to 63 s (36 atoms, 9 k-points, cell with vacuum) on 4 vCPUs (Intel Xeon), summing to 2.4 min.", "r²SCAN+U single point with band energies, 4 runs (spin-polarised, cell with vacuum): from 76 s (54 atoms, 25 k-points, bands at 24 k-points) to 9.2 min (90 atoms, 15 k-points, bands at 22 k-points) on 16 vCPUs (Intel Xeon), summing to 20 min.", "r²SCAN+U single point with band energies, 2 runs (18 atoms, bands at 1 k-point, spin-polarised): 13 s (32 k-points) and 18 s (75 k-points) on 4 vCPUs (Intel Xeon).", "HSE06 single point with band energies (18 atoms, 32 k-points, bands at 1 k-point, spin-polarised): 53 s on 16 vCPUs (AMD EPYC).", "HSE06 single point, 4 runs (spin-polarised, cell with vacuum): from 2.2 min (36 atoms, 9 k-points) to 6.4 min (72 atoms, 6 k-points) on 16 vCPUs (Intel Xeon), summing to 17 min.", "Together these used 20 vCPU-hours.", "These runs were for 4 cuts of its faces together."]}}